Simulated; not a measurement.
{"formula": "AlTaO4", "space_group": "I4_1md", "property": "elastic stiffness", "method": {"name": "r²SCAN, from the stresses under strains of about 1% with the atoms relaxed, at 0 K", "program": "dft", "known_error": "In our tests of r²SCAN on semiconductors and insulators without moments, the bulk modulus was typically 6% from the measured one (167 crystals), and the shear modulus 4%, mostly too high (57)."}, "notes": ["The constants are the independent ones, in Voigt's notation, with x along a and y in the plane of a and b.", "The first three moduli are a polycrystal's, as Hill's means of Reuss's and Voigt's bounds, and they give the sound speeds and the Debye temperature. The hydrostatic bulk modulus is a single crystal's, in the limit of zero pressure. The minimum conductivity is Cahill's estimate of what vibrations alone would carry in the same solid fully disordered, at high temperature, and isn't the crystal's.", "An elastically stable crystal can still have unstable vibrations.", "The values leave out spin–orbit coupling.", "The remaining notes are on the crystal's structure and ground state.", "In a wide-gap oxide of Ti, V, Nb, Ta, Mo or W, the gap in r²SCAN is typically 0 to 15% below the measured edge of absorption, by our tests."], "values": {"bulk_modulus_GPa": 238, "shear_modulus_GPa": 129, "young_modulus_GPa": 328, "poisson_ratio": 0.27, "elastically_stable": true, "elastic_constants_GPa": {"C11": 469, "C12": 52.0, "C13": 155, "C33": 502, "C44": 136, "C66": 64.1}, "density_g_per_cm3": 7.3, "hydrostatic_bulk_modulus_GPa": 236, "bulk_modulus_bounds_GPa": [236, 240], "shear_modulus_bounds_GPa": [119, 139], "universal_anisotropy_index": 0.84, "bulk_over_shear_modulus": 1.84, "young_moduli_along_x_y_z_GPa": [422, 422, 410], "linear_compressibilities_along_x_y_z_per_TPa": [1.62, 1.62, 0.99], "longitudinal_sound_speed_km_per_s": 7.5, "transverse_sound_speed_km_per_s": 4.21, "mean_sound_speed_km_per_s": 4.68, "debye_temperature_K": 641, "minimum_lattice_thermal_conductivity_W_per_m_K": 1.9}, "measured": ["Measured on AlTaO4 (alumotantite, Pbcn): density 7.47 g/cm³."], "structure": {"cell": {"a": 6.468, "c": 5.914}, "sites": [["Al", "4a", 0, 0, 0], ["Ta", "4a", 0, 0, 0.4895], ["O", "8b", 0, 0.1941, 0.7623], ["O", "8b", 0, 0.1997, 0.2486]], "relaxed_in": "r²SCAN", "starting_structure": "a calculated one from the Alexandria database"}, "ground_state": {"method": "r²SCAN", "program": "dft", "energy_above_hull_meV_per_atom": 42, "magnetic_order": "none"}, "notes_on_the_results": {"notes": ["The remaining notes are on the crystal's structure and ground state.", "The crystal lies 42 meV per atom above another structure of this formula, a measured one (COD 9004254) in space group Pbcn."]}, "run_times": {"this_property": ["r²SCAN relaxation in a fixed cell for the elastic constants, 4 runs (12 atoms, 192 k-points): from 12 s (5 steps) to 18 s (6 steps) on 16 vCPUs (AMD EPYC), summing to 62 s.", "r²SCAN relaxation in a fixed cell for the elastic constants (12 atoms, 192 k-points, 1 step): 14 s on 4 vCPUs (AMD EPYC).", "Together these used 17 vCPU-minutes."]}}